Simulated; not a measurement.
{"formula": "Zn3Al2S6", "space_group": "R3", "property": "second-order optical susceptibility", "method": {"name": "r²SCAN perturbation theory to third order, for the electrons at low frequency with the ions held", "program": "The DFT code for the response for the crystal's structure, with our own scripts for the figures over directions", "known_error": "In our tests on 17 crystals with gaps over 1.5 eV in r²SCAN, a main entry was typically 15% from the one measured with infrared light and at worst 3 times it, in NaNO₂, and small entries were far rougher."}, "notes": ["The response has local fields but no excitons, and keeps r²SCAN's own gap, which is about 3.2 eV on its k-mesh, though a mesh can miss the band edges.", "d is half of χ⁽²⁾, in Voigt's notation with x along a and z along c. Symmetry, and Kleinman's at low frequency, gives the entries that aren't listed, and all change sign in the inverted crystal.", "A powder's d is Kurtz and Perry's root mean square over orientations, which ignores phase matching. The largest d is a size, without its sign.", "The remaining notes are on the crystal's structure and ground state.", "The gap in r²SCAN is typically 20 to 30% too narrow, by our tests."], "structure": {"cell": {"a": 6.558, "c": 18.353}, "sites": [["Zn", "9b", 0.005, 0.3172, 0], ["Al", "3a", 0, 0, 0.1653], ["Al", "3a", 0, 0, 0.5019], ["S", "3a", 0, 0, 0.2898], ["S", "3a", 0, 0, 0.6268], ["S", "3a", 0, 0, 0.9505], ["S", "9b", 0.0148, 0.3352, 0.1276]], "relaxed_in": "r²SCAN", "starting_structure": "a calculated one from the Materials Project"}, "values": {"powder_d_pm_per_V": 3.47, "largest_d_with_pump_and_harmonic_polarised_alike_pm_per_V": 4.86, "light_polarised_for_that_d": "along c", "d_pm_per_V": {"d33": 4.86, "d31": -3.42, "d11": -1.09, "d22": -0.14}, "refractive_indices_for_light_polarised": {"across c": 2.211, "along c": 2.233}, "miller_ratio_pm_per_V": 0.057}, "ground_state": {"method": "r²SCAN", "program": "dft", "energy_above_hull_meV_per_atom": 25, "magnetic_order": "none"}, "notes_on_the_results": {"notes": ["Miller's ratio is the powder's d over the cube of the mean linear susceptibility. The run bounds its own numerical error at 0.01 pm/V in an entry of d, which leaves out the errors of the cutoff and the PAW data.", "The structure was relaxed with older ones."]}, "run_times": {"this_property": ["r²SCAN DFPT Raman tensors and χ⁽²⁾ with their ground state (11 atoms, 3×3×3 k-mesh, further k-points of its own for the field's response): 55 s on 16 vCPUs (Intel Xeon)."]}}